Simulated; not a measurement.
{"formula": "Cu5Al2", "space_group": "Cccm", "property": "electric field gradients and quadrupole couplings", "method": {"name": "r²SCAN", "program": "dft", "known_error": "In our tests on 74 crystals, 83 quadrupole couplings of various elements lay typically 10% from the measured ones, and within 25% four times in five, though small ones can be far off."}, "notes": ["The gradients are for atoms at rest. Vzz is the tensor's principal value of largest size. A coupling is the size of eQVzz/h, for the isotope's tabulated quadrupole moment Q (Stone, IAEA, INDC(NDS)-0833, 2021). A site's number counts its element's sites in the structure's order."], "caution": "Some of these results are doubtful; see the notes after them.", "values": {"sites": {"Cu1": {"Vzz_1e21_V_per_m2": -0.52, "asymmetry": 0.03, "Vzz_axis": "along b (towards a neighbouring Cu)", "isotope": "63Cu", "quadrupole_coupling_size_MHz": 2.79, "highest_NQR_line_MHz": 1.4}, "Cu2": {"Vzz_1e21_V_per_m2": 3.19, "asymmetry": 0.74, "Vzz_axis": "at 72° to its shortest bond (to Cu)", "isotope": "63Cu", "quadrupole_coupling_size_MHz": 17.0, "highest_NQR_line_MHz": 9.24}, "Cu3": {"Vzz_1e21_V_per_m2": -2.49, "asymmetry": 0.28, "Vzz_axis": "at 77° to its shortest bond (to Cu)", "isotope": "63Cu", "quadrupole_coupling_size_MHz": 13.2, "highest_NQR_line_MHz": 6.71}, "Al": {"Vzz_1e21_V_per_m2": -1.72, "asymmetry": 0.67, "isotope": "27Al", "quadrupole_coupling_size_MHz": 6.1, "highest_NQR_line_MHz": 1.7}}}, "structure": {"cell": {"a": 6.103, "b": 11.123, "c": 5.202}, "sites": [["Cu", "4a", 0, 0, 0.25], ["Cu", "8h", 0, 0.2298, 0.25], ["Cu", "8l", 0.2179, 0.3783, 0], ["Al", "8l", 0.1933, 0.6036, 0]], "relaxed_in": "r²SCAN", "starting_structure": "a calculated one from the Alexandria database"}, "ground_state": {"method": "r²SCAN", "program": "dft", "energy_above_hull_meV_per_atom": 71, "magnetic_order": "none"}, "notes_on_the_results": {"notes": ["At Cu1, a coarser mesh of k-points changes the gradient by 11%.", "By Löwdin's projections, Cu1's d orbitals hold 9.74 electrons, and dxy + dx²−y² − (dxz + dyz)/2 − dz² is −0.01, with z along the axis of Vzz; Cu2's d orbitals hold 9.75 electrons, and dxy + dx²−y² − (dxz + dyz)/2 − dz² is +0.01, with z along the axis of Vzz; Cu3's d orbitals hold 9.75 electrons, and dxy + dx²−y² − (dxz + dyz)/2 − dz² is −0.01, with z along the axis of Vzz. These counts move charge from anions to cations, so they compare only between sites with like neighbours, and to about 0.03 electron. A positive imbalance makes Vzz more positive, but uneven p orbitals, which aren't counted, often outweigh it.", "At Al, a coarser mesh of k-points may change the gradient by up to a quarter, or by 0.04 × 10²¹ V/m² where it is small.", "The remaining notes are on the crystal's structure and ground state.", "The crystal's relaxation began in space group C2/c with 14 atoms in the primitive cell, and ended within 0.03 Å of the higher symmetry of space group Cccm."]}, "run_times": {"this_property": ["r²SCAN single point with electric field gradients, 2 runs (14 atoms): 20 s (504 k-points) and 36 s (1,152 k-points) on 16 vCPUs (Intel Xeon).", "r²SCAN single point (14 atoms, 504 k-points): 30 s on 16 vCPUs (Intel Xeon).", "Together these used 23 vCPU-minutes."]}}